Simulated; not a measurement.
{"material": "amorphous Ge₃₀Sn₉Te₆₁", "family": "infrared chalcogenide glasses", "design": {"base": "Te", "second": "Sn", "second_percent": 9, "third": "Ge", "third_percent": 30, "fourth": null, "fourth_percent": 0}, "nominal_atomic_percent": {"Ge": 30.0, "Sn": 9.0, "Te": 61.0}, "method": "One cell of this glass, which learned potentials quenched from the melt and DFT then relaxed. One cell's values scatter about the glass's. The melts were cooled under a load, which was chosen to bring six trial glasses near their measured densities. So fast a quench leaves more disorder than a real glass has, and the composition may really crystallise or unmix. VASP then calculated the cells in r²SCAN+rVV10 at one k-point, without spin. A cell counts as relaxed if no force is over 0.15 eV/Å. A learned potential proposes how the ions follow a strain or a field, and directions in which it slides are pinned. That can leave one cell's modulus a fifth too high. The moduli are Voigt's averages, an upper bound. Neighbours are counted within 0.4 Å of the sum of their covalent radii but not across four-membered rings, and their means are over the atoms. The mean bond length averages each kind of bond's median. The formation energy is from the elements' crystals and molecules, whose runs had their own cutoff and k-meshes, with no correction. The electrons' responses are plain r²SCAN's. The spectrum is of independent electrons on a finer mesh, with the empty bands raised by HSE06's shift. Tauc's line is fitted where α is 100,000 to 400,000 per cm. The index is at 1550 nm, from that spectrum alone. The index leaves out the defects' absorption, below the Tauc gap or under 0.25 eV in r²SCAN. A nearly gapless cell's index can be a fifth from the others'.", "check_against_measurements": {"summary": "Against measurements on chalcogenide films and glasses, this method's mean error, and its root-mean-square error in a change, were: density 3% low and 4% (32 cases, and 1 with no value); Young's modulus 14% low and 20% (32 cases); index 7% high and 11% (18 cases); dielectric constant κ 4% high and 24% (8 cases, and 2 with no value); Tauc gap 22% low and 29% (27 cases). Over amorphous materials of all sorts, they were 1% high and 2% for 50 bond lengths, and 1% high and 13% for 53 coordination numbers. Between like materials the Tauc gap did no better than predicting no change. There were too few cases to judge dielectric constant κ. No formation energy or thermal conductivity was compared.", "properties": {"density": {"bar": "met", "least_change_taken_as_resolved": "10%"}, "Young's modulus": {"bar": "missed, with an error in a change of 20%, against a bar of 13% and 44% for predicting no change", "least_change_taken_as_resolved": "22%"}, "refractive index": {"bar": "missed, with an error in a change of 11%, against a bar of 3.5% and 22% for predicting no change", "least_change_taken_as_resolved": "13%"}, "mean bond length": {"bar": "missed, with an error in a change of 2.7% among films, against a bar of 2% and 22% for predicting no change", "least_change_taken_as_resolved": "4%"}, "mean coordination number": {"bar": "missed, with an error in a change of 13% (15% among films), against a bar of 10% and 69% for predicting no change", "least_change_taken_as_resolved": "17%"}}, "failed": {"Tauc gap, between like materials": "an error in a change of 29%, against a bar of 9% and 24% for predicting no change"}}, "atoms_in_the_cell": {"Ge": 30, "Sn": 9, "Te": 61}, "density_g_per_cm3": 5.649, "youngs_modulus_gpa": 23.209, "mean_coordination": 2.82, "mean_bond_length_angstrom": 2.788, "formation_energy_ev_per_atom": 0.023, "refractive_index": 4.746, "bulk_modulus_gpa": 19.933, "shear_modulus_gpa": 8.886, "hse06_gap_between_levels_at_gamma_ev": 0.372, "failures": ["It gave no response to a field. Its gap in r²SCAN is under 0.25 eV, which is too narrow for a finite field."], "structure_from_the_learned_potential": {"cubic_cell_side_angstrom": 14.621, "positions_angstrom": {"Ge": [[2.245, 5.874, 10.268], [12.319, 5.136, 8.403], [2.432, 9.723, 13.835], [6.673, 4.72, 7.581], [10.586, 10.347, 13.69], [5.201, 8.154, 10.844], [1.241, 2.809, 6.738], [3.452, 8.794, 2.748], [11.163, 4.471, 1.863], [12.987, 7.492, 4.856], [9.573, 7.408, 6.128], [8.958, 7.528, 13.759], [14.081, 10.14, 12.214], [0.874, 1.76, 12.56], [8.851, 1.819, 9.613], [5.138, 14.446, 3.913], [4.596, 3.484, 4.697], [12.155, 2.258, 8.517], [13.265, 1.593, 2.697], [8.23, 13.854, 12.319], [9.834, 13.454, 7.644], [4.75, 13.538, 7.548], [4.231, 6.507, 14.46], [1.672, 10.585, 6.359], [10.352, 10.37, 3.979], [6.004, 14.613, 0.392], [9.109, 8.22, 9.705], [12.673, 4.229, 5.324], [11.839, 6.798, 11.76], [4.823, 11.269, 4.817]], "Sn": [[14.048, 8.516, 1.268], [1.976, 13.551, 0.041], [4.363, 2.138, 9.157], [4.518, 7.592, 6.431], [12.913, 12.139, 6.471], [10.294, 0.328, 0.538], [2.283, 3.062, 1.301], [4.789, 13.03, 11.136], [14.21, 12.602, 10.686]], "Te": [[9.736, 5.752, 10.61], [1.565, 14.264, 9.341], [10.619, 13.007, 12.877], [2.108, 4.034, 4.481], [6.141, 10.661, 10.016], [0.056, 5.265, 7.041], [12.26, 2.569, 0.062], [4.501, 12.693, 2.037], [14.545, 10.374, 8.239], [5.7, 1.921, 6.509], [8.003, 14.197, 2.268], [10.514, 7.374, 3.649], [7.852, 5.286, 13.09], [8.452, 9.916, 6.265], [12.193, 14.09, 8.763], [14.034, 14.353, 13.218], [11.883, 7.76, 7.439], [6.882, 3.441, 10.106], [9.085, 10.823, 1.534], [4.889, 9.017, 14.093], [10.553, 13.299, 4.622], [2.422, 6.478, 1.691], [13.589, 1.671, 5.677], [12.328, 13.554, 2.465], [9.708, 1.949, 7.14], [0.708, 7.886, 13.12], [3.0, 14.503, 5.642], [1.175, 0.641, 2.368], [0.597, 2.16, 9.981], [6.288, 9.081, 4.419], [3.635, 4.8, 8.244], [0.076, 3.891, 13.884], [8.021, 2.356, 2.886], [10.599, 10.957, 8.063], [7.908, 13.953, 9.665], [7.779, 8.223, 1.355], [13.878, 5.595, 10.636], [11.492, 6.911, 14.349], [8.155, 9.364, 11.994], [10.688, 2.441, 3.722], [13.686, 4.774, 2.848], [5.932, 5.659, 4.627], [2.384, 11.664, 12.072], [6.465, 12.365, 13.535], [1.082, 12.577, 4.751], [9.243, 4.782, 6.646], [1.622, 10.533, 1.598], [3.632, 4.994, 12.419], [7.973, 1.56, 13.364], [13.13, 10.12, 4.077], [1.833, 8.328, 4.965], [6.716, 7.305, 8.617], [4.006, 10.842, 7.52], [13.106, 11.015, 14.585], [11.873, 9.297, 11.021], [4.934, 2.163, 2.436], [6.765, 12.914, 5.772], [10.919, 2.172, 11.07], [2.721, 8.385, 9.78], [3.332, 1.268, 13.366], [6.357, 5.412, 0.923]]}}, "structure_relaxed_by_dft": {"cubic_cell_side_angstrom": 14.801, "positions_angstrom": {"Ge": [[2.358, 6.13, 10.455], [12.57, 5.213, 8.514], [2.458, 9.817, 13.945], [6.676, 4.877, 7.847], [10.669, 10.407, 14.052], [5.436, 8.353, 10.897], [1.326, 2.924, 6.812], [3.597, 8.774, 2.707], [11.287, 4.594, 1.928], [13.049, 7.499, 4.936], [9.551, 7.601, 6.28], [9.101, 7.504, 13.951], [14.158, 10.371, 12.593], [0.747, 1.824, 12.636], [8.831, 1.824, 9.756], [4.713, 14.581, 3.835], [4.661, 3.6, 4.78], [12.165, 2.304, 8.725], [13.479, 1.794, 2.828], [8.275, 13.964, 12.488], [10.102, 13.635, 7.774], [4.718, 13.859, 7.492], [4.258, 6.523, 14.597], [1.801, 10.663, 6.376], [10.572, 10.492, 4.058], [6.196, 14.73, 0.41], [9.427, 8.428, 9.964], [12.9, 4.285, 5.526], [12.064, 6.821, 11.897], [4.806, 11.345, 4.773]], "Sn": [[14.243, 8.648, 1.431], [1.745, 13.709, 14.738], [4.182, 2.3, 9.348], [4.81, 7.66, 6.407], [13.091, 12.205, 6.58], [10.534, 0.243, 0.556], [2.509, 2.967, 0.955], [4.866, 13.09, 11.249], [14.485, 12.738, 10.669]], "Te": [[9.889, 5.876, 10.751], [1.601, 14.608, 9.429], [10.661, 13.056, 13.107], [2.169, 4.171, 4.557], [6.363, 10.834, 10.081], [0.087, 5.386, 7.101], [12.346, 2.698, 0.123], [4.428, 12.847, 1.946], [0.046, 10.414, 8.262], [5.502, 2.023, 6.737], [8.221, 14.095, 2.163], [10.602, 7.563, 3.764], [7.964, 5.296, 13.22], [8.709, 10.286, 6.365], [12.465, 14.327, 8.789], [14.059, 14.58, 13.176], [11.982, 7.794, 7.487], [6.852, 3.483, 10.229], [9.086, 10.741, 1.603], [4.925, 9.035, 14.115], [10.717, 13.508, 4.718], [2.482, 6.471, 1.687], [13.872, 1.748, 5.75], [12.529, 13.869, 2.629], [9.647, 2.005, 7.247], [0.62, 8.068, 13.334], [2.773, 14.742, 5.698], [1.16, 0.753, 2.255], [0.432, 2.297, 10.049], [6.499, 9.274, 4.52], [3.649, 5.037, 8.421], [0.078, 3.887, 14.183], [8.24, 2.046, 3.022], [10.779, 11.163, 8.33], [8.004, 14.081, 9.825], [7.87, 8.131, 1.394], [14.124, 5.509, 10.813], [11.693, 6.944, 14.5], [8.268, 9.362, 12.234], [10.791, 2.686, 3.883], [13.813, 4.838, 2.991], [6.078, 5.723, 4.552], [2.384, 11.82, 12.186], [6.438, 12.456, 13.685], [1.152, 12.581, 4.683], [9.203, 4.786, 6.905], [1.73, 10.549, 1.588], [3.717, 5.049, 12.493], [8.067, 1.5, 13.518], [13.504, 10.12, 4.225], [2.09, 8.325, 5.031], [7.042, 7.483, 8.622], [4.111, 11.091, 7.559], [13.148, 11.117, 0.222], [12.233, 9.304, 11.085], [5.082, 2.094, 2.585], [6.523, 13.39, 5.417], [10.926, 2.217, 11.196], [2.837, 8.629, 9.988], [3.222, 1.17, 13.33], [6.338, 5.279, 0.798]]}}, "run_times": ["melt and quench on a learned NEP in LAMMPS, and an anneal on PET-MAD-S 1.6, 6 runs (100 atoms): 1,026 to 1,368 s each on 4 vCPUs (AMD EPYC).", "r²SCAN+rVV10 relaxation in VASP, 6 runs (100 atoms): 540 to 1,854 s each on 16 vCPUs (AMD EPYC, Intel Xeon).", "r²SCAN response to a field in VASP, with no result, 3 runs: 124 to 167 s each on 16 vCPUs (AMD EPYC).", "r²SCAN+rVV10 elastic constants in VASP, 6 runs (100 atoms): 1,029 to 1,962 s each on 16 vCPUs (AMD EPYC).", "HSE06 levels in VASP, 4 runs (100 atoms): 192 to 463 s each on 16 vCPUs (AMD EPYC).", "r²SCAN optical spectrum in VASP, 4 runs (100 atoms): 410 to 949 s each on 16 vCPUs (AMD EPYC, Intel Xeon).", "r²SCAN response to a field in VASP (100 atoms): 8,443 s on 16 vCPUs (AMD EPYC).", "r²SCAN+rVV10 force constants in VASP (100 atoms): 544 s on 16 vCPUs (Intel Xeon)."]}